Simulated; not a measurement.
{"formula": "C16H12N2O4PbS", "space_group": "P-1", "property": "effective masses", "method": {"name": "r²SCAN+rVV10 without spin–orbit coupling or phonons, as the bare bands' conductivity masses, averaged over each edge's carriers at 300 K", "program": "The DFT code and BoltzTraP2 26.3.1"}, "notes": ["A carrier's mass is the harmonic mean over directions.", "The distance to the next band is the least at one k-point, among the states within 0.1 eV of the edge.", "Values are capped at 50 mₑ. A heavier mass is only rough, and the interpolation's noise can make it far too light.", "Coordinates of k are in the reciprocal axes of the conventional cell.", "The remaining notes are on the crystal's structure and ground state.", "The gap in r²SCAN+rVV10 is typically 20 to 30% too narrow, by our tests."], "caution": "Some of these results are doubtful; see the notes after them.", "values": {"electron_mass_mₑ": 6.9, "electron_masses_by_direction_mₑ": {"at 3° from b": 3.2, "at 7° from the normal to the bc plane": 8.5, "normal to the ab plane": "over 50"}, "electron_density_of_states_mass_mₑ": 8.4, "effective_density_of_conduction_states_at_300_K_per_cm3": 6.1e+20, "conduction_bottom_at": "zone-boundary point k = (0, 0.5, 0)", "distance_to_the_next_conduction_band_eV": 0.01, "hole_mass_mₑ": 11, "hole_masses_by_direction_mₑ": {"along [110]": 4.0, "normal to the ab plane": "over 50", "at 4° from [1−10]": "over 50"}, "hole_density_of_states_mass_mₑ": 11, "effective_density_of_valence_states_at_300_K_per_cm3": 8.9e+20, "valence_top_at": "near k = (0.29, −0.2, 0.05)", "distance_to_the_next_valence_band_eV": 0.01}, "structure": {"cell": {"a": 8.126, "b": 8.729, "c": 10.749, "alpha": 76.35, "beta": 80.64, "gamma": 78.05}, "sites": [["N", "2i", 0.0672, 0.2391, 0.3542], ["N", "2i", 0.1883, 0.5129, 0.5976], ["H", "2i", 0.0546, 0.0491, 0.7888], ["H", "2i", 0.1821, 0.7308, 0.1672], ["H", "2i", 0.1463, 0.9432, 0.9739], ["H", "2i", 0.234, 0.1204, 0.2299], ["H", "2i", 0.2652, 0.9247, 0.6342], ["H", "2i", 0.3, 0.9549, 0.0696], ["H", "2i", 0.3793, 0.921, 0.4015], ["H", "2i", 0.3547, 0.3079, 0.6575], ["H", "2i", 0.3903, 0.4968, 0.2476], ["H", "2i", 0.4127, 0.3006, 0.1449], ["H", "2i", 0.4975, 0.2909, 0.4332], ["H", "2i", 0.4999, 0.7192, 0.0127], ["Pb", "2i", 0.0608, 0.5364, 0.8324], ["C", "2i", 0.0036, 0.1416, 0.7113], ["C", "2i", 0.0084, 0.2475, 0.4776], ["C", "2i", 0.0757, 0.1336, 0.5825], ["C", "2i", 0.1275, 0.74, 0.2648], ["C", "2i", 0.1289, 0.6256, 0.4975], ["C", "2i", 0.1952, 0.1246, 0.3307], ["C", "2i", 0.1966, 0.6218, 0.368], ["C", "2i", 0.1911, 0.1805, 0.9622], ["C", "2i", 0.2126, 0.0134, 0.5548], ["C", "2i", 0.2529, 0.0014, 0.9759], ["C", "2i", 0.2744, 0.0108, 0.4281], ["C", "2i", 0.3141, 0.3961, 0.5735], ["C", "2i", 0.3331, 0.499, 0.3458], ["C", "2i", 0.3329, 0.6554, 0.9036], ["C", "2i", 0.3918, 0.3856, 0.4486], ["C", "2i", 0.4719, 0.7431, 0.9134], ["O", "2i", 0.0748, 0.2216, 0.0465], ["O", "2i", 0.2589, 0.2734, 0.8684], ["O", "2i", 0.2678, 0.5725, 0.0029], ["O", "2i", 0.2897, 0.6718, 0.7912], ["S", "2i", 0.4224, 0.9569, 0.8517]], "relaxed_in": "r²SCAN+rVV10", "starting_structure": "a measured one from the Crystallography Open Database"}, "ground_state": {"method": "r²SCAN+rVV10", "program": "dft", "energy_above_hull_meV_per_atom": 201, "magnetic_order": "none"}, "notes_on_the_results": {"notes": ["Electrons, whose edge lies at the zone-boundary point k = (0, 0.5, 0): 3.17 mₑ at 3° from b, 8.47 at 7° from the normal to the bc plane and 290 normal to the ab plane, with a harmonic mean of 6.86. Their density-of-states mass, with all bands and valleys, is 8.44 mₑ. At the edge's own wavevector, the next band lies 0.21 eV higher. Among the states within 0.1 eV of the edge, that vertical distance falls to about 0.01 eV.", "Holes, whose edge lies at a point near k = (0.29, −0.2, 0.05): 4.03 mₑ along [110], 53 normal to the ab plane and 78 at 4° from [1−10], with a harmonic mean of 10.7. Their density-of-states mass, with all bands and valleys, is 10.8 mₑ. At the edge's own wavevector, the next band lies 0.20 eV lower. Among the states within 0.1 eV of the edge, that vertical distance falls to about 0.01 eV."], "on_the_method": {"known_error": "We have no test on bands as narrow as its electrons' and holes', whose masses depend strongly on the functional, and whose real carriers often hop as small polarons."}}, "run_times": {"this_property": ["r²SCAN+rVV10 single point with band energies, 6 runs (72 atoms, 18 k-points): from 10 s (bands at 1 k-point) to 1.8 min (bands at 320 k-points) on 16 vCPUs (AMD EPYC), summing to 6.1 min.", "BoltzTraP2, band interpolation and Boltzmann transport (72 atoms, 7 bands, 562 irreducible k-points): 4 s on 4 vCPUs (AMD EPYC).", "Together these used 98 vCPU-minutes."]}}